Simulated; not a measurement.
{"formula": "GaAs", "crystal": "GaAs", "space_group": "F-43m", "property": "how much a point defect lowers the lattice thermal conductivity", "of": {"defect": "Ge on As's site", "site": "4c (0.25, 0.25, 0.25)", "charge": 0, "unpaired_electrons": 1, "masses_amu": {"Ge": 72.6, "As": 74.9}, "1e20_per_cm3_as_percent_of_the_atoms": 0.23}, "method": {"programs": "VASP 6.6.1, with our own scripts for the relaxations and force constants", "steps": ["The defect's spin and starting structure were taken from a separate search of ours in VASP, among several structures.", "The aim was to relax it in r²SCAN in supercells of 64 and 216 sites, and in HSE06 and PBEsol in 64, and to take its force constants from moving the nearby atoms by ±0.02 Å, for its scattering of phonons. The runs have a cutoff of 420 eV and one k-point, away from Γ, but for r²SCAN's relaxation in the small supercell, which has 4 symmetric ones."], "sites_in_the_supercells": {"small": 64, "large": 216}}, "no_result": "Relaxed in r²SCAN, in the small supercell with 4 symmetric k-points, its highest filled level lies only 0.03 eV below the lowest empty one of that spin. Its vibrations would then mix those levels, which force constants don't describe.", "structure": {"host": {"cell_in_Å": {"r²SCAN": {"a": 5.672}, "HSE06": {"a": 5.667}, "PBEsol": {"a": 5.683}}, "sites_in_r²SCAN": [["Ga", "4a", 0.0, 0.0, 0.0], ["As", "4c", 0.25, 0.25, 0.25]], "starting_structure": "a measured one from the Crystallography Open Database"}}, "run_times": ["r²SCAN relaxation in VASP (64 atoms): 544 s on 32 vCPUs (AMD EPYC)."]}